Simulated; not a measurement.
{"formula": "Ba5PtSe4", "space_group": "I4/mmm", "property": "Seebeck coefficient against doping and temperature", "of": {"carriers": "holes"}, "method": {"name": "Boltzmann equation at a constant relaxation time, on HSE06's bands with spin–orbit coupling, as our own script fitted them to its levels and r²SCAN's", "program": "The DFT code and BoltzTraP2 26.3.1", "known_error": "In our only tests with gaps over 1 eV in r²SCAN, on three oxides and TiCoSb, whose gaps reach 2.2 eV, it fell short of all 14 measured coefficients, typically by a third."}, "notes": ["BoltzTraP2 interpolated the bands from 89 k-points that symmetry leaves distinct, and misses further points near the edges by about 2 meV.", "Each mass is that of one parabolic band with as many holes and the same conductivity or Seebeck coefficient.", "While one sign of carrier conducts, the coefficient depends on how the relaxation time changes with energy, and not on its length. The second set of values has scattering in proportion to the density of states, which in doped crystals missed measurements by more, nearly always falling short, and sometimes had the wrong sign.", "The highest power factor is sought among the dopings of 10¹⁷ to 10²¹ per cm³ that give the coefficient the carriers' own sign, and leave the Fermi level within 0.5 eV of the gap.", "Doping only moves the Fermi level in the static crystal's bands, which is crude at 10²¹ per cm³. Phonon drag and polarons are left out, and whether the crystal can be so doped or so heated isn't calculated.", "The remaining notes are on the crystal's structure and ground state.", "The gap in r²SCAN+rVV10 is typically 20 to 30% too narrow, by our tests.", "With spin–orbit coupling a gap in r²SCAN+rVV10 is usually too narrow, so it needn't be nearer the real one than the gap without."], "caution": "Some of these results are doubtful; see the notes after them.", "structure": {"cell": {"a": 4.64, "c": 32.767}, "sites": [["Ba", "2a", 0, 0, 0], ["Ba", "4e", 0, 0, 0.1997], ["Ba", "4e", 0, 0, 0.4022], ["Pt", "2b", 0, 0, 0.5], ["Se", "4e", 0, 0, 0.0994], ["Se", "4e", 0, 0, 0.3009]], "relaxed_in": "r²SCAN+rVV10", "starting_structure": "a calculated one from the Alexandria database"}, "values": {"net_doping_per_cm3": [1e+18, 1e+19, 1e+20, 1e+21], "seebeck_coefficient_microvolt_per_K": {"300 K": [492, 295, 114, 39], "600 K": [581, 384, 196, 75], "900 K": [656, 458, 267, 115]}, "seebeck_coefficient_with_scattering_by_density_of_states_microvolt_per_K": {"300 K": [471, 274, 87, -56], "600 K": [533, 335, 138, -36], "900 K": [588, 389, 193, 9]}, "seebeck_coefficient_by_axis_microvolt_per_K": {"a": {"300 K": [492, 295, 114, 37], "600 K": [580, 382, 194, 71], "900 K": [654, 456, 264, 111]}, "c": {"300 K": [606, 414, 285, 108], "600 K": [838, 639, 431, 189], "900 K": [841, 642, 440, 225]}}, "conductivity_over_relaxation_time_1e18_per_ohm_m_s": {"300 K": [0.061, 0.61, 5.6, 28], "600 K": [0.049, 0.48, 4.4, 23], "900 K": [0.032, 0.31, 2.9, 18]}, "conductivity_over_relaxation_time_by_axis_1e18_per_ohm_m_s": {"a": {"300 K": [0.092, 0.91, 8.4, 41], "600 K": [0.073, 0.72, 6.6, 33], "900 K": [0.047, 0.46, 4.3, 26]}, "c": {"300 K": [0.00016, 0.0016, 0.023, 2.6], "600 K": [0.00075, 0.0077, 0.098, 2.1], "900 K": [0.0014, 0.014, 0.15, 1.9]}}, "undoped_seebeck_coefficient_microvolt_per_K": {"900 K": -428}, "undoped_seebeck_coefficient_with_scattering_by_density_of_states_microvolt_per_K": {"900 K": -728}, "undoped_seebeck_coefficient_by_axis_microvolt_per_K": {"a": {"900 K": -436}, "c": {"900 K": 1361}}, "undoped_conductivity_over_relaxation_time_1e18_per_ohm_m_s": {"900 K": 0.00022}, "undoped_conductivity_over_relaxation_time_by_axis_1e18_per_ohm_m_s": {"a": {"900 K": 0.00032}, "c": {"900 K": 2.7e-06}}, "undoped_carriers_of_each_sign_per_cm3": {"900 K": 2000000000000000.0}, "fermi_level_below_the_valence_band_top_eV": {"300 K": [-0.1, -0.03, 0.05, 0.24], "600 K": [-0.24, -0.12, 0.01, 0.2], "900 K": [-0.43, -0.25, -0.07, 0.15]}, "conductivity_mass_in_electron_masses": {"300 K": [0.46, 0.46, 0.5, 1.0], "600 K": [0.58, 0.58, 0.63, 1.2], "900 K": [0.89, 0.9, 0.97, 1.6]}, "seebeck_mass_in_electron_masses": {"300 K": [0.99, 0.98, 0.91, 1.3], "600 K": [0.99, 0.99, 1.0, 1.3], "900 K": [1.2, 1.2, 1.2, 1.4]}, "highest_power_factor_over_relaxation_time_1e10_W_per_m_K2_s": {"300 K": 7.8, "600 K": 18, "900 K": 27}, "doping_at_that_power_factor_per_cm3": {"300 K": 5e+19, "600 K": 2e+20, "900 K": 4e+20}, "seebeck_coefficient_at_that_power_factor_microvolt_per_K": {"300 K": 157, "600 K": 156, "900 K": 167}, "gap_of_these_bands_eV": 1.75}, "ground_state": {"method": "r²SCAN+rVV10", "program": "dft", "energy_above_hull_meV_per_atom": 42, "magnetic_order": "none"}, "notes_on_the_results": {"notes": ["The bands are r²SCAN's, corrected by a fit to HSE06's own levels at 48 k-points. Near the edges the fit misses a point that is left out of it by about 11 meV, on average.", "The bands have a gap of 1.75 eV, against a gap of 1.43 eV in r²SCAN with spin–orbit coupling.", "Within 0.3 eV of their top, the valence bands have maxima at the zone-boundary point k = (0.5, 0, 0.5) (2 valleys), at the zone-boundary point k = (0, 0, 1) (one valley, 0.12 eV lower), at the zone-boundary point k = (0, 0, 1) (one valley, 0.19 eV lower) and at the zone-boundary point k = (0, 0, 1) (one valley, 0.23 eV lower). Here k is in the reciprocal axes of the conventional cell. Near the valence band's top the fit misses one of HSE06's own levels by 35 meV, so a valley there may be only the fit's, and the holes' masses and coefficients may be well off. Valleys with a barrier of under 15 meV between them count as one.", "The undoped values hang on the gap, and the coefficient above all on the assumption that electrons and holes have the same relaxation time. At 900 K they hold only for a perfect crystal, since a real one's defects can outnumber so few carriers. At 900 K the coefficient can be tens of μV/K off, since the sums count no state over 18 kT from the Fermi level. At 300 and 600 K the gap is too wide for the sums to give them.", "The values without an axis are for grains of all orientations side by side. It can conduct under 5% as well along c as it does at best, so the coefficient there is of little use."]}, "run_times": {"this_property": ["r²SCAN single point, 2 runs (10 atoms): 8 s (25 k-points) and 24 s (128 k-points) on 4 vCPUs (AMD EPYC).", "r²SCAN single point with band energies, 2 runs (10 atoms, 25 k-points): 18 s (bands at 26 k-points) and 28 s (bands at 50 k-points) on 4 vCPUs (AMD EPYC).", "r²SCAN+SOC single point with band energies, 3 runs (10 atoms, 25 k-points): from 9 s (bands at 21 k-points) to 41 s (bands at 70 k-points) on 16 vCPUs (AMD EPYC), summing to 70 s.", "r²SCAN+SOC single point with band energies, 2 runs (10 atoms, 25 k-points): 25 s (bands at 4 k-points) and 34 s (bands at 6 k-points) on 4 vCPUs (Intel Xeon).", "Gaussian-process model of a hybrid's correction to the bands, 4 runs: 1 to 2 s each on 4 vCPUs (AMD EPYC), summing to 7 s.", "HSE06+SOC single point with band energies, 6 runs (10 atoms, 25 k-points, light settings): from 53 s (bands at 6 k-points) to 2.3 min (bands at 9 k-points) on 32 vCPUs, summing to 9.9 min.", "BoltzTraP2, band interpolation and Boltzmann transport (10 atoms, 15 bands, 89 irreducible k-points): 4 s on 4 vCPUs (AMD EPYC).", "BoltzTraP2, band interpolation and search for valleys (10 atoms, 15 bands, 89 irreducible k-points): 3 s on 4 vCPUs (AMD EPYC).", "Together these used 5.8 vCPU-hours."]}}